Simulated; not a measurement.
{"formula": "Sc2NiPt3Si4", "space_group": "P-4m2", "property": "magnetic moments under pressure", "method": {"name": "r²SCAN, from cells of slightly less and more volume with the shape and atoms relaxed, at 0 K", "program": "dft", "known_error": "In our tests of r²SCAN on three strongly magnetic metals, the net moment's fall with pressure was within 12% of the measured one in two of them, but three times too small in YFe₂, and in 29 crystals whose d ln m/d ln V was 1 or more, another meta-GGA found no magnetic order in half, and typically differed by a factor of two in the rest."}, "notes": ["The values leave out spin–orbit coupling.", "The remaining notes are on the crystal's structure and ground state.", "r²SCAN can give a metal moments that are too large, or that the real one lacks, and can choose the wrong order."], "caution": "Some of these results are doubtful; see the notes after them.", "structure": {"cell": {"a": 3.855, "c": 10.507}, "sites": [["Sc", "2g", 0, 0.5, 0.2288], ["Ni", "1a", 0, 0, 0], ["Pt", "1b", 0.5, 0.5, 0], ["Pt", "2g", 0, 0.5, 0.6398], ["Si", "1c", 0.5, 0.5, 0.5], ["Si", "1d", 0, 0, 0.5], ["Si", "2g", 0, 0.5, 0.8641]], "relaxed_in": "r²SCAN", "starting_structure": "a calculated one from the Alexandria database"}, "values": {"log_moment_slope_with_log_volume": 2.64, "hydrostatic_bulk_modulus_GPa": 163}, "ground_state": {"method": "r²SCAN", "program": "dft", "energy_above_hull_meV_per_atom": 31, "magnetic_order": "antiferromagnetic", "kind_of_order_is_decided_in_this_method": false}, "notes_on_the_results": {"notes": ["With 2% less and more volume (steps of 0.02 in ln V), and the shape and atoms relaxed, in the same magnetic order, the pressure changes by +3.40 and −3.11 GPa, which is a bulk modulus of 163 GPa. Each 1% of volume changes a by 0.47% and c by 0.07%.", "The integral of the spin density's size, which is 0.07 μB per atom, changes by −5.86% when squeezed and by +4.70% when stretched, so d ln m/d ln V is 2.64.", "Its elastic constants didn't settle whether the structure is mechanically stable, and these results are for it with its symmetry kept.", "The remaining notes are on the crystal's structure and ground state.", "The magnetic order is undecided, since the lowest states are too close to rank with confidence."]}, "run_times": {"this_property": ["r²SCAN relaxation in a fixed cell, 5 runs (20 atoms, 294 k-points, spin-polarised): from 50 s (1 step) to 83 s (4 steps) on 16 vCPUs (AMD EPYC), summing to 5.5 min."]}}